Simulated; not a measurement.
{"formula": "FeCl2", "space_group": "C2/m", "property": "one free layer's structure and bands, and the energy to peel it off the crystal", "method": {"name": "r²SCAN+U+rVV10 (U = 2.5 eV on Fe), with HSE06 for the gap that is marked so", "program": "dft", "known_error": "Layers with moments or a Hubbard U are all but untested against measurement, and in our tests of r²SCAN+rVV10 on others its exfoliation energies lay within the wide scatter of measurements for three crystals and 35% under the one measurement for a fourth, the gaps of 11 monolayers were on average a fifth narrower than tunnelling spectra give on a substrate (which itself narrows them), and the ionisation energies of three dichalcogenides were within 0.15 eV of the usual values on a substrate, so that with the narrow gaps their affinities came out 0.4 to 0.6 eV too large, while wide-gap BN's ionisation energy was 1.5 eV too small. Those tests were all without HSE06."}, "notes": ["Here k is in the reciprocal vectors of the layer's cell.", "The layer's gap and levels depend on the Hubbard U, and on the program: in our tests on three such layers, two programs' gaps differed by 0.03 to 0.5 eV.", "The layer's values leave out spin–orbit coupling.", "The free layer keeps the order of spins that it has within the crystal, though the crystal as a whole is antiferromagnetic, and no other was tried.", "The shortest contact between the crystal's layers is Cl–Cl.", "The layer was relaxed with about 14 Å of vacuum between its images, keeping its symmetry, and wasn't tested for distortions or unstable vibrations. Its cell is converged to about 0.3% by its stress, with any steps made between relaxations in fixed cells.", "The space group and the ground state are the bulk crystal's, as are the sizes of the errors in the later notes, though their warnings about the method hold for the layer too.", "The remaining notes are on the crystal's structure and ground state.", "In our tests on five chlorides and bromides, the gap in r²SCAN with a U was up to 1.5 eV too narrow.", "r²SCAN+U+rVV10 can choose the wrong magnetic order, or give one to a crystal that really has none.", "With a U, an order of the d orbitals can distort a crystal far more than it really does."], "caution": "Some of these results are doubtful; see the notes after them.", "structure": {"free_layer": {"layer_group_in_its_standard_setting": "c2/m11", "cell": {"a": 3.543, "b": 3.607, "gamma": 119.42}, "columns": ["element", "x", "y", "height_Å", "moment_within_its_sphere_μB"], "atoms": [["Fe", 0.0, 0.0, 0.0, 3.62], ["Cl", 0.6656, 0.3311, -1.383, 0.09], ["Cl", 0.3344, 0.6688, 1.383, 0.09]], "relaxed_in": "r²SCAN+U+rVV10 (U = 2.5 eV on Fe)"}, "bulk_crystal": {"cell": {"a": 6.283, "b": 3.543, "c": 6.211, "beta": 110.33}, "sites": [["Fe", "2a", 0, 0, 0], ["Cl", "4i", 0.2529, 0, 0.7629]], "relaxed_in": "r²SCAN+U+rVV10 (U = 2.5 eV on Fe)", "starting_structure": "a calculated one from the Materials Project"}}, "values": {"exfoliation_energy_meV_per_Å2": 13.1, "exfoliation_energy_meV_per_atom": 49, "layer_band_gap_eV": 2.6, "layer_gap_is_direct": null, "layer_least_direct_gap_within_one_spin_eV": 2.65, "layer_least_direct_gap_at": "k = (0, 0.5)", "layer_band_gap_hse06_eV": 3.18, "layer_ionisation_energy_eV": 7.09, "layer_electron_affinity_eV": 4.49, "layer_magnetic_order": "ferromagnetic", "layer_net_moment_μB_per_formula_unit": 4.0, "layer_thickness_between_outermost_nuclei_Å": 2.77, "layer_strain_when_freed_percent": 0.0, "layer_spacing_in_the_crystal_Å": 5.82, "shortest_contact_between_layers_Å": 3.68}, "ground_state": {"method": "r²SCAN+U+rVV10", "program": "dft", "energy_above_hull_meV_per_atom": 0, "magnetic_order": "antiferromagnetic"}, "notes_on_the_results": {"notes": ["The layer's gap comes out indirect, with its valence top at a point near k = (0.57, −0.29) and its conduction bottom at k = (0, 0.5), but by under 0.1 eV, too little for the method to settle.", "In HSE06, by the DFT code, at the same positions and without spin–orbit coupling, the layer's gap is 3.18 eV. The crystal's gap in HSE06 is 3.18 eV.", "Its electrons with a Hubbard U keep the orbitals that they fill in the crystal.", "The remaining notes are on the crystal's structure and ground state.", "The crystal's relaxation began in space group R-3m with 3 atoms in the primitive cell, and didn't keep that symmetry.", "Learned potentials relaxed some other structures of this formula and put them higher, and DFT didn't calculate them, so one may still be lower."]}, "run_times": {"this_property": ["r²SCAN+U+rVV10 single point, 6 runs (spin-polarised): from 10 s to 34 s (both of those: 6 atoms, 147 k-points) on 4 vCPUs (AMD EPYC), summing to 1.8 min.", "r²SCAN+U+rVV10 single point (6 atoms, 147 k-points, spin-polarised): 20 s on 16 vCPUs (AMD EPYC).", "r²SCAN+U+rVV10 relaxation in a fixed cell, 3 runs (3 atoms, 49 k-points, spin-polarised, cell with vacuum, 3 steps): 18 to 20 s each on 4 vCPUs (AMD EPYC), summing to 57 s.", "r²SCAN+U+rVV10 single point with band energies, 2 runs (3 atoms, 49 k-points, spin-polarised, cell with vacuum): 23 s (bands at 27 k-points) and 28 s (bands at 101 k-points) on 4 vCPUs (AMD EPYC).", "HSE06 single point with band energies, 2 runs (bands at 2 k-points, spin-polarised): 27 s (6 atoms, 60 k-points) and 30 s (3 atoms, 36 k-points, cell with vacuum) on 16 vCPUs (AMD EPYC).", "Together these used 35 vCPU-minutes."]}}